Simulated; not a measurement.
{"formula": "Na4OIBr", "space_group": "I4mm", "property": "band gap", "method": {"name": "HSE06, without phonons or spin–orbit coupling, but for the values that name the coupling", "program": "dft", "known_error": "In our tests on 150 semiconductors to which it gave 1 to 4 eV, HSE06 missed the measured gap by 0.3 eV on average, and was up to about 1 eV too narrow in ionic ones."}, "notes": ["The change that spin–orbit coupling makes to the gap is from HSE06 made self-consistent with it."], "values": {"band_gap_eV": 3.56, "gap_type": "direct", "valence_top_at": "Γ", "conduction_bottom_at": "Γ", "least_direct_gap_eV": 3.56, "band_gap_with_spin_orbit_eV": 3.52, "least_direct_gap_with_spin_orbit_eV": 3.52}, "structure": {"cell": {"a": 4.565, "c": 15.455}, "sites": [["Na", "2a", 0, 0, 0], ["Na", "2a", 0, 0, 0.2927], ["Na", "4b", 0, 0.5, 0.1418], ["O", "2a", 0, 0, 0.1451], ["I", "2a", 0, 0, 0.8001], ["Br", "2a", 0, 0, 0.4992]], "relaxed_in": "r²SCAN", "starting_structure": "a calculated one from the Open Quantum Materials Database"}, "ground_state": {"method": "r²SCAN", "program": "dft", "energy_above_hull_meV_per_atom": 7, "band_gap_eV": 2.84, "band_gap_with_spin_orbit_eV": 2.82, "magnetic_order": "none"}, "run_times": {"this_property": ["HSE06 single point with band energies (7 atoms, 75 k-points, bands at 4 k-points): 10 s on 16 vCPUs (AMD EPYC).", "HSE06 single point (7 atoms, 32 k-points): 6 s on 16 vCPUs (AMD EPYC).", "HSE06+SOC single point (7 atoms, 32 k-points): 18 s on 16 vCPUs (AMD EPYC).", "Together these used 9.1 vCPU-minutes."]}}